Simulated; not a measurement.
{"formula": "MoO3", "space_group": "P6_3", "property": "orbital make-up of the electronic states", "method": {"name": "r²SCAN, with Löwdin's projections of the states", "program": "our DFT code", "known_error": "In our tests on 61 crystals, our DFT code and VASP agreed within 0.05 eV on a centre and 1 point on a share nine times in ten, but another choice of orbitals often changes a share by 10 to 60% of itself, and typically moves a centre by 0.1 eV, or by 0.3 for an early metal's d and 0.7 for a metal's p."}, "notes": ["Our DFT code projects the states on free atoms' orbitals, made orthogonal by Löwdin's method, and our own script averages over energy, so counts and shares are approximate.", "A shell's centre is the mean energy of the middle 80% of its filled states, over all its element's atoms, and its marks are the means around their 10% and 90% points. Its count includes its share of the bonds, so a formally empty shell has one too.", "What a shell has below the lowest energy that is counted, as in the 2s bands of N, O and F, is left out, so its count can be short.", "Energies are from the valence-band top, and states are counted down to −12 eV. A shell may have gaps between its marks, so its centre is a mean and needn't be a level. Weight in a distant band can pull a mark far out, and the centre too.", "The shares of the highest filled and the lowest empty state are means over any states that are degenerate with them. Those within 0.3 eV can differ, since a flatter band nearby can outweigh that state.", "The rest of the states lies in shells that aren't named, such as most elements' outer s, or in no orbital, as between the atoms. Most metals' empty p shells aren't projected on, so their neighbours' counts and shares take in part of that weight.", "The remaining notes are on the crystal's structure and ground state.", "The gap in r²SCAN is typically 20 to 30% too narrow, by our tests."], "caution": "The crystal's structure or ground state is in some doubt; see the notes after the results.", "structure": {"cell": {"a": 4.937, "c": 4.629}, "sites": [["Mo", "2b", "1/3", "2/3", 0], ["O", "6c", 0.0007, 0.3733, 0.8224]], "relaxed_in": "r²SCAN", "starting_structure": "a calculated one from the Alexandria database"}, "values": {"filled_shells": {"Mo 4d": {"electrons_per_atom": 3.3, "centre_eV": -3.91, "lower_mark_eV": -5.5, "upper_mark_eV": -1.8}, "O 2p": {"electrons_per_atom": 4.7, "centre_eV": -2.25, "lower_mark_eV": -4.9, "upper_mark_eV": -0.4}}, "shares_within_0.3_eV_of_the_valence_band_top_percent": {"O 2p": 97, "Mo 4d": 1, "the rest": 1}, "shares_within_0.3_eV_of_the_conduction_band_bottom_percent": {"Mo 4d": 69, "O 2p": 27, "the rest": 4}, "shares_of_the_highest_filled_state_percent": {"O 2p": 99, "the rest": 1}, "shares_of_the_lowest_empty_state_percent": {"Mo 4d": 71, "O 2p": 24, "the rest": 4}}, "ground_state": {"method": "r²SCAN", "program": "our DFT code", "energy_above_hull_meV_per_atom": 52, "magnetic_order": "none"}, "notes_on_the_results": {"notes": ["The remaining notes are on the crystal's structure and ground state.", "The crystal lies 52 meV per atom above another structure of this formula, one from the Materials Project in space group P2_1/c.", "Another structure of this formula, a measured one (COD 9014987) in space group Pnma, lies 24 meV per atom below the crystal."]}, "run_times": {"this_property": ["Our DFT code, r²SCAN single point with density of states (8 atoms, 6×6×6 k-mesh, 2,028-point k-mesh for the density of states): 9 s on 16 vCPUs (AMD EPYC)."]}}